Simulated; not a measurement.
{"formula": "EuMnO3", "space_group": "Pnma", "property": "the elastic constants, and the bulk, shear and Young's moduli", "method": {"name": "small strains, starting from the crystal as relaxed in PBE", "program": "our DFT code", "run_in": "PBE", "as_run": ["Our DFT code strained the relaxed crystal, in PBE."], "in_general": "The cell is strained slightly along each independent direction, its atoms are relaxed, and the elastic constants are read from the stresses, in the ground state's own method and magnetic order. The moduli are Hill's means for a dense polycrystal at 0 K. They say how a perfect crystal gives at first, and nothing of when it yields or breaks. Our DFT code, VASP or ABINIT gives the forces and stresses, and our own scripts fit the constants to them. Outside our DFT code they also relax the atoms, and they correct VASP's stress for its cutoff.", "caveats": ["The ground state's runs didn't search the filling of the open d or f shell, so a state of lower energy, perhaps with a gap, may have been missed."]}, "notes": ["Our DFT code strained the relaxed crystal, in PBE."], "values": {"bulk_modulus_in_GPa": 157, "shear_modulus_in_GPa": 69, "Young's_modulus_in_GPa": 181}, "structure": {"cell": {"a": 5.462, "b": 7.672, "c": 5.425}, "sites": [["Eu", "4c", 0.0367, 0.25, 0.4934], ["Mn", "4a", 0, 0, 0], ["O", "4c", 0.4886, 0.25, 0.5661], ["O", "8d", 0.2153, 0.5348, 0.7154]], "relaxed_in": "PBE", "starting_structure": "a measured one from the Crystallography Open Database"}, "notes_on_the_results": {"notes": ["Elastic constants in GPa (atoms relaxed under strains of about 2%, x along a and y in the plane of a and b): C₁₁ = 220, C₁₂ = 109, C₁₃ = 107, C₂₂ = 242, C₂₃ = 138, C₃₃ = 255, C₄₄ = 86.2, C₅₅ = 55.0, C₆₆ = 92.2.", "A polycrystal, by Hill's mean: bulk modulus 157 GPa, shear modulus 69.1 GPa, Young's modulus 181 GPa, Poisson's ratio 0.31."]}, "run_times": {"this_calculation": ["Our DFT code, PBE relaxation in a fixed cell for the elastic constants, 7 runs (20 atoms, 1,056 k-points, spin-polarised): from 4.0 min (3 steps) to 18 min (5 steps) on 16 vCPUs, summing to 76 min."]}}